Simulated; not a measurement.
{"formula": "La8Ge5Sb", "space_group": "I-4", "property": "magnetic ground state among collinear orders", "method": {"name": "r²SCAN", "program": "dft", "known_error": "On metals with no moment on V to Ni or in an f shell in our tests, it told rightly whether a magnet has a net moment or is an antiferromagnet in 4 of 7, gave moments to 7 of 18 that have no magnetic order, and made weak magnets' moments several times too large. Its competing phases and elements may have used any of our builds. Put on one zero, their energies agreed within 0.13 meV per atom in nine of ten, but about one magnetic run in fifty ended in another state."}, "notes": ["The values leave out spin–orbit coupling."], "values": {"magnetic_order": "none", "kind_of_order_is_decided_in_this_method": true, "net_moment_μB_per_formula_unit": 0.0}, "structure": {"cell": {"a": 9.472, "c": 9.415}, "sites": [["La", "8g", 0.0647, 0.313, 0.9376], ["La", "8g", 0.0689, 0.1737, 0.312], ["Ge", "2a", 0, 0, 0], ["Ge", "8g", 0.1266, 0.2493, 0.6245], ["Sb", "2c", 0, 0.5, 0.25]], "relaxed_in": "r²SCAN", "starting_structure": "a calculated one from the Alexandria database"}, "ground_state": {"method": "r²SCAN", "program": "dft", "energy_above_hull_meV_per_atom": 4}, "notes_on_the_results": {"notes": ["No lower state came from starting with parallel spins."]}}